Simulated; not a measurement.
{"formula": "C28H28O2P2", "space_group": "P-1", "property": "spin–orbit splittings at the band edges", "method": {"name": "r²SCAN with spin–orbit coupling", "program": "dft", "known_error": "In our tests on 11 semiconductors with no atom heavier than tellurium, r²SCAN's split-off energies were typically 5% under the measured ones (in Carrier and Wei, arXiv:cond-mat/0403409), while its gaps are usually too narrow, and its spin splittings have had only one test against measurement (Sakano et al., arXiv:1205.3005)."}, "notes": ["The bands, and so the gap, were made self-consistent with spin–orbit coupling, with no atom moved.", "The crystal has an inversion, which with time reversal keeps every level twofold, so no band's spins are split.", "Coordinates of k are in the reciprocal axes of the conventional cell.", "The remaining notes are on the crystal's structure and ground state.", "In a crystal of molecules, the gap in r²SCAN+rVV10 was typically 35 to 45% narrower than by G₀W₀ in our tests."], "structure": {"cell": {"a": 5.741, "b": 8.686, "c": 12.201, "alpha": 100.1, "beta": 103.27, "gamma": 104.79}, "sites": [["C", "2i", 0.0263, 0.2645, 0.1308], ["C", "2i", 0.0461, 0.4478, 0.4581], ["C", "2i", 0.0646, 0.6968, 0.9732], ["C", "2i", 0.079, 0.1854, 0.7473], ["C", "2i", 0.0925, 0.7352, 0.5659], ["C", "2i", 0.1382, 0.8049, 0.8104], ["C", "2i", 0.166, 0.0664, 0.6912], ["C", "2i", 0.1916, 0.3511, 0.7575], ["C", "2i", 0.3221, 0.7296, 0.02], ["C", "2i", 0.3681, 0.1153, 0.6461], ["C", "2i", 0.3967, 0.8361, 0.8568], ["C", "2i", 0.3885, 0.3989, 0.7095], ["C", "2i", 0.4768, 0.2812, 0.6544], ["C", "2i", 0.4871, 0.7996, 0.9618], ["H", "2i", 0.0187, 0.4857, 0.3763], ["H", "2i", 0.0492, 0.7798, 0.4873], ["H", "2i", 0.0659, 0.3589, 0.9827], ["H", "2i", 0.0799, 0.8531, 0.2189], ["H", "2i", 0.1241, 0.4433, 0.8011], ["H", "2i", 0.2257, 0.2872, 0.1675], ["H", "2i", 0.2486, 0.4705, 0.493], ["H", "2i", 0.2968, 0.7587, 0.5953], ["H", "2i", 0.3121, 0.1711, -0.0001], ["H", "2i", 0.395, 0.7018, 0.1019], ["H", "2i", 0.372, 0.6823, 0.3839], ["H", "2i", 0.441, 0.0251, 0.6041], ["H", "2i", 0.4698, 0.5275, 0.7128], ["H", "2i", 0.5269, 0.8894, 0.8115], ["P", "2i", -0.0018, 0.1468, 0.3236], ["O", "2i", 0.2753, 0.1789, 0.3444]], "relaxed_in": "r²SCAN+rVV10", "starting_structure": "a measured one from the Crystallography Open Database"}, "values": {"r²SCAN_gap_without_the_coupling_eV": 4.3, "r²SCAN_gap_with_the_coupling_eV": 4.3, "valence_top_at": "near k = (0.48, −0.33, 0.17)", "conduction_bottom_at": "near k = (−0.42, 0.33, 0.17)", "valence_spin_splitting_meV": 0, "valence_spin_splitting_coefficient_α_eV_Å": 0, "conduction_spin_splitting_meV": 0, "conduction_spin_splitting_coefficient_α_eV_Å": 0}, "ground_state": {"method": "r²SCAN+rVV10", "program": "dft", "energy_above_hull_meV_per_atom": 129, "magnetic_order": "none"}, "notes_on_the_results": {"notes": ["Without the coupling, neither edge is a threefold level that lies clear of the other bands, so no split-off energy is given.", "The remaining notes are on the crystal's structure and ground state.", "Its volume ends 6% smaller than in the measured structure from which it began. The calculation leaves out thermal and zero-point expansion."]}, "run_times": {"this_property": ["r²SCAN single point, 2 runs (60 atoms): 7 s (24 k-points) and 18 s (80 k-points) on 16 vCPUs (AMD EPYC).", "r²SCAN single point with band energies, 3 runs (60 atoms, 24 k-points): from 8 s (bands at 15 k-points) to 52 s (bands at 110 k-points) on 16 vCPUs, summing to 73 s.", "r²SCAN+SOC single point with band energies (60 atoms, 24 k-points, with a search for the band edges over many further k-points): 25 s on 16 vCPUs (AMD EPYC).", "Together these used 33 vCPU-minutes."]}}